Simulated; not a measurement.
{"series": "Core levels of the products of the adsorption of AlEt3 on amorphous SiO₂", "what_changes": "how the surface is ended", "about": "These values are gathered from the members' own records, and the series may have further members that aren't given here. A pair of members is compared in the methods that have both. The methods disagree on it if two put it in opposite orders, each by more than any stated margin, and it's otherwise too close to tell if one is within that margin. Signs are counted likewise. A percentage is null where the mean size is within the margin. Agreement between methods doesn't show that they're right.", "quantities": [{"quantity": "Al 2p3/2 binding energy from the clean face's vacuum level, in eV", "methods_and_checks": ["Plane-wave PAW DFT in VASP 6.6.1, as the difference of total energies with and without a core hole, corrected on a surface for the hole's periodic images. Each functional takes the same structure, which r²SCAN+rVV10 in our DFT code relaxed, mostly from a learned potential's proposal. Each element's binding energies are tied to one measured line, so the functionals' agreement on their size shows little, and it's their changes between members that test them. The runs have a frozen core, and on our test molecules r²SCAN's 2p shifts of Al, Si, P and S were on average 6 to 7% larger than all-electron PySCF's, by up to 0.6 eV, and some metals' were off by as large a share or more. A small shift whose initial- and final-state parts nearly cancel can be off by a larger one. A member with unlike atoms of an element gives the sort that its note names. Unless the quantity names an element, that atom can be of another element from one member to the next, as the one that binds comes first. Outside metals each face has its own zero, its vacuum level, so a change of binding energy between faces includes that of their potentials, and spectra wouldn't show it as it stands. Members can differ in their site and coverage, and their own records have the known errors."], "members": [{"member": "amorphous SiO₂ with 4.1 Si–CH₃ per nm²", "note": "2p3/2 of Al in C4H10Al, bonded to 2 C, and to O of the surface; its sort is unchecked against measurements", "r²SCAN": 79.12, "HSE06": 79.13, "PBEsol": 79.03}, {"member": "amorphous SiO₂ with 4.1 OH per nm²", "note": "2p3/2 of Al in C4H10Al, bonded to 2 C, and to O of the surface; its sort is unchecked against measurements", "r²SCAN": 79.29, "HSE06": 79.3, "PBEsol": 79.16}, {"member": "dried amorphous SiO₂, with strained, exposed Si and 1.4 free OH per nm²", "note": "2p3/2 of Al in C4H10Al, bonded to 2 C, and to O of the surface; its sort is unchecked against measurements", "r²SCAN": 79.38, "HSE06": 79.38, "PBEsol": 79.28}], "agreement": {"margin": 0.1, "all methods": {"on_each_member's_sign": {"agree": 3, "disagree": 0}, "on_each_pair's_order": {"agree": 2, "disagree": 0, "too_close_to_tell": 1}}, "HSE06 against r²SCAN": {"on_each_member's_sign": {"agree": 3, "disagree": 0}, "on_each_pair's_order": {"agree": 2, "disagree": 0, "too_close_to_tell": 1}, "mean_difference": 0.00667, "mean_absolute_difference_as_percent_of_the_mean_size": 0.0, "mean_absolute_difference_in_changes_between_members_as_percent_of_their_mean_size": 3.8}, "PBEsol against r²SCAN": {"on_each_member's_sign": {"agree": 3, "disagree": 0}, "on_each_pair's_order": {"agree": 2, "disagree": 0, "too_close_to_tell": 1}, "mean_difference": -0.107, "mean_absolute_difference_as_percent_of_the_mean_size": 0.1, "mean_absolute_difference_in_changes_between_members_as_percent_of_their_mean_size": 15.4}}}, {"quantity": "shift from free AlEt3's Al bonded to 3 C, in eV", "methods_and_checks": ["Plane-wave PAW DFT in VASP 6.6.1, as the difference of total energies with and without a core hole, corrected on a surface for the hole's periodic images. Each functional takes the same structure, which r²SCAN+rVV10 in our DFT code relaxed, mostly from a learned potential's proposal. Each element's binding energies are tied to one measured line, so the functionals' agreement on their size shows little, and it's their changes between members that test them. The runs have a frozen core, and on our test molecules r²SCAN's 2p shifts of Al, Si, P and S were on average 6 to 7% larger than all-electron PySCF's, by up to 0.6 eV, and some metals' were off by as large a share or more. A small shift whose initial- and final-state parts nearly cancel can be off by a larger one. A member with unlike atoms of an element gives the sort that its note names. Unless the quantity names an element, that atom can be of another element from one member to the next, as the one that binds comes first. Outside metals each face has its own zero, its vacuum level, so a change of binding energy between faces includes that of their potentials, and spectra wouldn't show it as it stands. Members can differ in their site and coverage, and their own records have the known errors."], "members": [{"member": "amorphous SiO₂ with 4.1 Si–CH₃ per nm²", "note": "2p3/2 of Al in C4H10Al, bonded to 2 C, and to O of the surface; counted from free AlEt3's Al bonded to 3 C; its sort is unchecked against measurements", "r²SCAN": 0.22, "HSE06": 0.25, "PBEsol": 0.15}, {"member": "amorphous SiO₂ with 4.1 OH per nm²", "note": "2p3/2 of Al in C4H10Al, bonded to 2 C, and to O of the surface; counted from free AlEt3's Al bonded to 3 C; its sort is unchecked against measurements", "r²SCAN": 0.38, "HSE06": 0.42, "PBEsol": 0.29}, {"member": "dried amorphous SiO₂, with strained, exposed Si and 1.4 free OH per nm²", "note": "2p3/2 of Al in C4H10Al, bonded to 2 C, and to O of the surface; counted from free AlEt3's Al bonded to 3 C; its sort is unchecked against measurements", "r²SCAN": 0.48, "HSE06": 0.5, "PBEsol": 0.41}], "agreement": {"margin": 0.1, "all methods": {"on_each_member's_sign": {"agree": 3, "disagree": 0}, "on_each_pair's_order": {"agree": 2, "disagree": 0, "too_close_to_tell": 1}}, "HSE06 against r²SCAN": {"on_each_member's_sign": {"agree": 3, "disagree": 0}, "on_each_pair's_order": {"agree": 2, "disagree": 0, "too_close_to_tell": 1}, "mean_difference": 0.03, "mean_absolute_difference_as_percent_of_the_mean_size": 8.3, "mean_absolute_difference_in_changes_between_members_as_percent_of_their_mean_size": 7.7}, "PBEsol against r²SCAN": {"on_each_member's_sign": {"agree": 3, "disagree": 0}, "on_each_pair's_order": {"agree": 2, "disagree": 0, "too_close_to_tell": 1}, "mean_difference": -0.0767, "mean_absolute_difference_as_percent_of_the_mean_size": 21.3, "mean_absolute_difference_in_changes_between_members_as_percent_of_their_mean_size": 7.7}}}, {"quantity": "C 1s binding energy from the clean face's vacuum level, in eV", "methods_and_checks": ["Plane-wave PAW DFT in VASP 6.6.1, as the difference of total energies with and without a core hole, corrected on a surface for the hole's periodic images. Each functional takes the same structure, which r²SCAN+rVV10 in our DFT code relaxed, mostly from a learned potential's proposal. Each element's binding energies are tied to one measured line, so the functionals' agreement on their size shows little, and it's their changes between members that test them. The runs have a frozen core, and on our test molecules r²SCAN's 2p shifts of Al, Si, P and S were on average 6 to 7% larger than all-electron PySCF's, by up to 0.6 eV, and some metals' were off by as large a share or more. A small shift whose initial- and final-state parts nearly cancel can be off by a larger one. A member with unlike atoms of an element gives the sort that its note names. Unless the quantity names an element, that atom can be of another element from one member to the next, as the one that binds comes first. Outside metals each face has its own zero, its vacuum level, so a change of binding energy between faces includes that of their potentials, and spectra wouldn't show it as it stands. Members can differ in their site and coverage, and their own records have the known errors."], "members": [{"member": "amorphous SiO₂ with 4.1 Si–CH₃ per nm²", "note": "1s of C in C2H5, bonded to 2 H and C, and to Si of the surface; its sort is unchecked against measurements", "r²SCAN": 289.41, "HSE06": 289.46, "PBEsol": 289.45}, {"member": "amorphous SiO₂ with 4.1 OH per nm²", "note": "1s of C in C2H5, bonded to 2 H and C, and to Si of the surface; its sort is unchecked against measurements", "r²SCAN": 289.98, "HSE06": 290.05, "PBEsol": 289.99}, {"member": "dried amorphous SiO₂, with strained, exposed Si and 1.4 free OH per nm²", "note": "1s of C in C2H5, bonded to 2 H and C, and to Si of the surface; its sort is unchecked against measurements", "r²SCAN": 290.27, "HSE06": 290.34, "PBEsol": 290.33}], "agreement": {"margin": 0.1, "all methods": {"on_each_member's_sign": {"agree": 3, "disagree": 0}, "on_each_pair's_order": {"agree": 3, "disagree": 0}}, "HSE06 against r²SCAN": {"on_each_member's_sign": {"agree": 3, "disagree": 0}, "on_each_pair's_order": {"agree": 3, "disagree": 0}, "mean_difference": 0.0633, "mean_absolute_difference_as_percent_of_the_mean_size": 0.0, "mean_absolute_difference_in_changes_between_members_as_percent_of_their_mean_size": 2.3}, "PBEsol against r²SCAN": {"on_each_member's_sign": {"agree": 3, "disagree": 0}, "on_each_pair's_order": {"agree": 3, "disagree": 0}, "mean_difference": 0.0367, "mean_absolute_difference_as_percent_of_the_mean_size": 0.0, "mean_absolute_difference_in_changes_between_members_as_percent_of_their_mean_size": 5.8}}}, {"quantity": "shift from free AlEt3's C bonded to 2 H, C and Al, in eV", "methods_and_checks": ["Plane-wave PAW DFT in VASP 6.6.1, as the difference of total energies with and without a core hole, corrected on a surface for the hole's periodic images. Each functional takes the same structure, which r²SCAN+rVV10 in our DFT code relaxed, mostly from a learned potential's proposal. Each element's binding energies are tied to one measured line, so the functionals' agreement on their size shows little, and it's their changes between members that test them. The runs have a frozen core, and on our test molecules r²SCAN's 2p shifts of Al, Si, P and S were on average 6 to 7% larger than all-electron PySCF's, by up to 0.6 eV, and some metals' were off by as large a share or more. A small shift whose initial- and final-state parts nearly cancel can be off by a larger one. A member with unlike atoms of an element gives the sort that its note names. Unless the quantity names an element, that atom can be of another element from one member to the next, as the one that binds comes first. Outside metals each face has its own zero, its vacuum level, so a change of binding energy between faces includes that of their potentials, and spectra wouldn't show it as it stands. Members can differ in their site and coverage, and their own records have the known errors."], "members": [{"member": "amorphous SiO₂ with 4.1 Si–CH₃ per nm²", "note": "1s of C in C2H5, bonded to 2 H and C, and to Si of the surface; counted from free AlEt3's C bonded to 2 H, C and Al; its sort is unchecked against measurements", "r²SCAN": 0.05, "HSE06": 0.07, "PBEsol": -0.03}, {"member": "amorphous SiO₂ with 4.1 OH per nm²", "note": "1s of C in C2H5, bonded to 2 H and C, and to Si of the surface; counted from free AlEt3's C bonded to 2 H, C and Al; its sort is unchecked against measurements", "r²SCAN": 0.62, "HSE06": 0.65, "PBEsol": 0.51}, {"member": "dried amorphous SiO₂, with strained, exposed Si and 1.4 free OH per nm²", "note": "1s of C in C2H5, bonded to 2 H and C, and to Si of the surface; counted from free AlEt3's C bonded to 2 H, C and Al; its sort is unchecked against measurements", "r²SCAN": 0.91, "HSE06": 0.95, "PBEsol": 0.85}], "agreement": {"margin": 0.1, "all methods": {"on_each_member's_sign": {"agree": 2, "disagree": 0, "too_close_to_tell": 1}, "on_each_pair's_order": {"agree": 3, "disagree": 0}}, "HSE06 against r²SCAN": {"on_each_member's_sign": {"agree": 2, "disagree": 0, "too_close_to_tell": 1}, "on_each_pair's_order": {"agree": 3, "disagree": 0}, "mean_difference": 0.03, "mean_absolute_difference_as_percent_of_the_mean_size": 5.7, "mean_absolute_difference_in_changes_between_members_as_percent_of_their_mean_size": 2.3}, "PBEsol against r²SCAN": {"on_each_member's_sign": {"agree": 2, "disagree": 0, "too_close_to_tell": 1}, "on_each_pair's_order": {"agree": 3, "disagree": 0}, "mean_difference": -0.0833, "mean_absolute_difference_as_percent_of_the_mean_size": 15.8, "mean_absolute_difference_in_changes_between_members_as_percent_of_their_mean_size": 5.8}}}, {"quantity": "shift from free AlEt3's C bonded to 3 H and C, in eV", "methods_and_checks": ["Plane-wave PAW DFT in VASP 6.6.1, as the difference of total energies with and without a core hole, corrected on a surface for the hole's periodic images. Each functional takes the same structure, which r²SCAN+rVV10 in our DFT code relaxed, mostly from a learned potential's proposal. Each element's binding energies are tied to one measured line, so the functionals' agreement on their size shows little, and it's their changes between members that test them. The runs have a frozen core, and on our test molecules r²SCAN's 2p shifts of Al, Si, P and S were on average 6 to 7% larger than all-electron PySCF's, by up to 0.6 eV, and some metals' were off by as large a share or more. A small shift whose initial- and final-state parts nearly cancel can be off by a larger one. A member with unlike atoms of an element gives the sort that its note names. Unless the quantity names an element, that atom can be of another element from one member to the next, as the one that binds comes first. Outside metals each face has its own zero, its vacuum level, so a change of binding energy between faces includes that of their potentials, and spectra wouldn't show it as it stands. Members can differ in their site and coverage, and their own records have the known errors."], "members": [{"member": "amorphous SiO₂ with 4.1 Si–CH₃ per nm²", "note": "1s of C in C2H5, bonded to 3 H and C; counted from free AlEt3's C bonded to 3 H and C; its sort is unchecked against measurements", "r²SCAN": -0.31, "HSE06": -0.29, "PBEsol": -0.38}, {"member": "amorphous SiO₂ with 4.1 OH per nm²", "note": "1s of C in C2H5, bonded to 3 H and C; counted from free AlEt3's C bonded to 3 H and C; its sort is unchecked against measurements", "r²SCAN": -0.56, "HSE06": -0.55, "PBEsol": -0.65}, {"member": "dried amorphous SiO₂, with strained, exposed Si and 1.4 free OH per nm²", "note": "1s of C in C2H5, bonded to 3 H and C; counted from free AlEt3's C bonded to 3 H and C; its sort is unchecked against measurements", "r²SCAN": 0.28, "HSE06": 0.31, "PBEsol": 0.22}], "agreement": {"margin": 0.1, "all methods": {"on_each_member's_sign": {"agree": 3, "disagree": 0}, "on_each_pair's_order": {"agree": 3, "disagree": 0}}, "HSE06 against r²SCAN": {"on_each_member's_sign": {"agree": 3, "disagree": 0}, "on_each_pair's_order": {"agree": 3, "disagree": 0}, "mean_difference": 0.02, "mean_absolute_difference_as_percent_of_the_mean_size": 5.2, "mean_absolute_difference_in_changes_between_members_as_percent_of_their_mean_size": 2.4}, "PBEsol against r²SCAN": {"on_each_member's_sign": {"agree": 3, "disagree": 0}, "on_each_pair's_order": {"agree": 3, "disagree": 0}, "mean_difference": -0.0733, "mean_absolute_difference_as_percent_of_the_mean_size": 19.1, "mean_absolute_difference_in_changes_between_members_as_percent_of_their_mean_size": 3.6}}}, {"quantity": "shift from the substrate's own line, of a surface atom that the species has changed, in eV", "methods_and_checks": ["Plane-wave PAW DFT in VASP 6.6.1, as the difference of total energies with and without a core hole, corrected on a surface for the hole's periodic images. Each functional takes the same structure, which r²SCAN+rVV10 in our DFT code relaxed, mostly from a learned potential's proposal. Each element's binding energies are tied to one measured line, so the functionals' agreement on their size shows little, and it's their changes between members that test them. The runs have a frozen core, and on our test molecules r²SCAN's 2p shifts of Al, Si, P and S were on average 6 to 7% larger than all-electron PySCF's, by up to 0.6 eV, and some metals' were off by as large a share or more. A small shift whose initial- and final-state parts nearly cancel can be off by a larger one. A member with unlike atoms of an element gives the sort that its note names. Unless the quantity names an element, that atom can be of another element from one member to the next, as the one that binds comes first. Outside metals each face has its own zero, its vacuum level, so a change of binding energy between faces includes that of their potentials, and spectra wouldn't show it as it stands. Members can differ in their site and coverage, and their own records have the known errors."], "members": [{"member": "amorphous SiO₂ with 4.1 Si–CH₃ per nm²", "note": "2p3/2 of surface Si bonded to 2 O and C, and to C of the species; its sort is unchecked against measurements", "r²SCAN": -1.55, "HSE06": -1.54, "PBEsol": -1.44}, {"member": "amorphous SiO₂ with 4.1 OH per nm²", "note": "2p3/2 of surface Si bonded to 3 O, and to C of the species; its sort is unchecked against measurements", "r²SCAN": -0.87, "HSE06": -0.87, "PBEsol": -0.8}, {"member": "dried amorphous SiO₂, with strained, exposed Si and 1.4 free OH per nm²", "note": "2p3/2 of surface Si bonded to 3 O, and to C of the species; its sort is unchecked against measurements", "r²SCAN": -0.63, "HSE06": -0.62, "PBEsol": -0.58}], "agreement": {"margin": 0.1, "all methods": {"on_each_member's_sign": {"agree": 3, "disagree": 0}, "on_each_pair's_order": {"agree": 3, "disagree": 0}}, "HSE06 against r²SCAN": {"on_each_member's_sign": {"agree": 3, "disagree": 0}, "on_each_pair's_order": {"agree": 3, "disagree": 0}, "mean_difference": 0.00667, "mean_absolute_difference_as_percent_of_the_mean_size": 0.7, "mean_absolute_difference_in_changes_between_members_as_percent_of_their_mean_size": 1.1}, "PBEsol against r²SCAN": {"on_each_member's_sign": {"agree": 3, "disagree": 0}, "on_each_pair's_order": {"agree": 3, "disagree": 0}, "mean_difference": 0.0767, "mean_absolute_difference_as_percent_of_the_mean_size": 7.5, "mean_absolute_difference_in_changes_between_members_as_percent_of_their_mean_size": 6.5}}}]}